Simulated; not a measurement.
{"formula": "HgSnS", "space_group": "P3m1", "property": "dielectric response", "method": {"name": "r²SCAN perturbation theory for the field, and r²SCAN+rVV10 finite displacements for the vibrations, at 0 K", "program": "dft", "known_error": "In our tests against measurements, in r²SCAN, electronic permittivities of main-group and closed-shell compounds were typically 4% too high (65 crystals), and static ones under 20 were 4% off (85, mostly measured at room temperature)."}, "notes": ["In our tests on crystals that have gaps under 1.5 eV and no Pb or Bi, the electronic permittivity was up to 40% off.", "The indices and the reflectance, at normal incidence, hold well below the gap and above the vibrations, and the polarisability is by Clausius and Mossotti's relation. A single permittivity is a mean over directions, and the single index and the reflectance follow from the mean electronic permittivity. The principal indices are listed lowest first, and the birefringence is their spread.", "Tensors have x along a and y in the plane of a and b, and a Born tensor is that of the atom at its site's listed position, with a row for each direction of the field.", "The listed frequencies are harmonic, at Γ and transverse, with each degenerate set given once. Stability away from Γ wasn't calculated.", "The static permittivity is for a cell that keeps its shape, so it leaves out any part from a piezoelectric strain.", "The values leave out spin–orbit coupling."], "caution": "Some of these results are doubtful; see the notes after them.", "values": {"static_permittivity": 12.6, "electronic_permittivity": 9.81, "ionic_permittivity": 2.78, "refractive_index": 3.13, "principal_refractive_indices": [3.104, 3.146, 3.146], "birefringence": 0.042, "reflectance_below_the_gap": 0.266, "electronic_polarisability_Å3_per_formula_unit": 15.4, "static_permittivity_tensor": [[13.6, 0, 0], [0, 13.6, 0], [0, 0, 10.5]], "electronic_permittivity_tensor": [[9.9, 0, 0], [0, 9.9, 0], [0, 0, 9.64]], "born_charges_e": [{"site": "Hg", "mean": 0.13, "tensor": [[0.1, 0, 0], [0, 0.1, 0], [0, 0, 0.2]]}, {"site": "Sn", "mean": 2.28, "tensor": [[2.62, 0, 0], [0, 2.62, 0], [0, 0, 1.61]]}, {"site": "S", "mean": -2.41, "tensor": [[-2.71, 0, 0], [0, -2.71, 0], [0, 0, -1.81]]}], "infrared_active_frequencies_cm-1": [24, 48, 210, 314], "permittivity_that_each_adds": [0.02, 0.05, 2.47, 0.24], "other_optical_frequencies_cm-1": [], "highest_polar_longitudinal_frequency_cm-1": 325}, "structure": {"cell": {"a": 3.705, "c": 7.263}, "sites": [["Hg", "1a", 0, 0, 0], ["Sn", "1b", "1/3", "2/3", 0.4065], ["S", "1c", "2/3", "1/3", 0.6091]], "relaxed_in": "r²SCAN+rVV10", "starting_structure": "a calculated one from the Alexandria database"}, "ground_state": {"method": "r²SCAN+rVV10", "program": "dft", "energy_above_hull_meV_per_atom": 133, "magnetic_order": "none"}, "notes_on_the_results": {"notes": ["The least direct gap is only 1.38 eV in r²SCAN+rVV10, whose gaps are usually too narrow, so the electronic permittivity and the figures that grow with it may be too large. In our tests r²SCAN's ε∞ was 7% above measurement in GaAs, but 29% in Cu₂O, whose band edge has d states.", "Of the 2.78 that the ions add to the mean permittivity, 2.47 comes from the vibration at 210 cm⁻¹ (kinetic energy 79% S and 21% Sn) and 0.24 from that at 314 cm⁻¹ (78% S and 22% Sn). The polar vibrations' mean frequency, weighted by what each adds and taken over inverse squares, is 215 cm⁻¹. That leaves out those under 210 cm⁻¹, which together add only 0.06.", "The lowest optical vibration's kinetic energy is 46% Sn, 43% Hg and 12% S, and the highest one's 78% S and 22% Sn.", "The remaining notes are on the crystal's structure and ground state.", "Another structure of this formula, one from Alexandria in space group P2_1/m, lies 41 meV per atom below the crystal.", "In r²SCAN+rVV10, a gap as narrow as this crystal's is often half the real one, or less."]}, "run_times": {"this_property": ["r²SCAN+rVV10 finite-difference Γ-point phonons with their ground state (3 atoms, 375 k-points): 17 s on 16 vCPUs (Intel Xeon).", "r²SCAN DFPT permittivity and Born charges with their ground state (3 atoms, 375 k-points, 882-point k-mesh for the density and further k-points of its own for the field's response): 45 s on 4 vCPUs (AMD EPYC).", "Together these used 7.5 vCPU-minutes."]}}